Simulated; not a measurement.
{"formula": "NiRhP", "space_group": "P4/nmm", "property": "surface energy and work function", "of": {"face": "(1 0 0)", "termination": "NiRhP, with NiRhP at 1.75 Å beneath it as cut"}, "method": {"name": "r²SCAN on a slab", "program": "dft", "known_error": "In our r²SCAN tests, work functions were 0.2 eV too low on average and up to 0.7 (37 faces of 16 crystals), and five elements' mean surface energies within 21% of measurement; compounds' are untested."}, "notes": ["The slab has no spin, so any moment that Ni would take up at the face is left out.", "The surface stress is rough: in our test on one face of a metal, it went from 0.8 to 1.9 N/m with the mesh and the thickness.", "The slab is bare and stoichiometric. A learned potential (PET-OMat) chose its cut and starting positions, from which r²SCAN relaxed it. A reconstruction may have been missed, and no other thickness was tried."], "values": {"surface_energy_J_per_m2": 1.88, "work_function_eV": 4.98, "tensile_surface_stress_averaged_over_directions_N_per_m": 1.2, "outer_atoms_move_out_from_slab_middle_A": {"Ni": 0.01, "Rh": -0.23, "P": -0.07}}, "structure": {"origin_choice": 2, "cell": {"a": 3.491, "c": 5.833}, "sites": [["Ni", "2a", 0.75, 0.25, 0], ["Rh", "2c", 0.25, 0.25, 0.3682], ["P", "2c", 0.25, 0.25, 0.753]], "relaxed_in": "r²SCAN", "starting_structure": "a calculated one from the Materials Project", "slab": {"atoms": 24, "thickness_A": 14.0, "surface_cell": {"a": 3.49, "b": 5.83, "gamma": 90.0}}}, "ground_state": {"method": "r²SCAN", "program": "dft", "energy_above_hull_meV_per_atom": 0, "magnetic_order": "none"}, "notes_on_the_results": {"notes": ["The cut breaks 19.6 Rh–P (2.57 Å), 9.8 Ni–Ni (2.47 Å), 9.8 Ni–P (2.26 Å), 9.8 Ni–Rh (2.77 Å) and 9.8 Rh–Rh (2.91 Å) bonds per nm², for the two new faces together."]}, "run_times": {"this_property": ["The learned potential PET-OMat, first guess at the structure, which DFT may not use (6 atoms): 16 s on 4 vCPUs (AMD EPYC).", "The learned potential PET-OMat, screening and relaxations of candidate slabs, 3 runs (at most 112 atoms): from 32 s (1 face) to 1.9 min (12 faces) on 16 vCPUs, summing to 3.1 min.", "r²SCAN relaxation in a fixed cell, 3 runs (cell with vacuum, 5 steps): from 14 s (18 atoms, 121 k-points) to 53 s (30 atoms, 64 k-points) on 16 vCPUs (AMD EPYC), summing to 92 s.", "r²SCAN single point, 3 runs (cell with vacuum): from 18 s (18 atoms, 256 k-points) to 38 s (24 atoms, 160 k-points) on 16 vCPUs (AMD EPYC), summing to 86 s.", "r²SCAN single point, 3 runs (6 atoms): from 16 s (3,072 k-points) to 89 s (3,509 k-points) on 4 vCPUs (AMD EPYC), summing to 2.2 min.", "Together these used 1.8 vCPU-hours.", "These runs were for 3 cuts of its faces together."]}}